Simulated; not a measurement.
{"formula": "GaSb", "space_group": "F-43m", "property": "a dopant's or impurity's charge states, levels and formation energy", "of": {"defect": "Y on Ga's site"}, "series": ["Guests on Ga's site in GaSb (F-43m)", "Y on Ga's site in different crystals"], "results": {"r²SCAN+rVV10": {"method": {"name": "r²SCAN+rVV10 supercell at one k-point, searched from several starting structures in PBEsol, corrected for its size, and set against HSE06's band edges, with the energies of the states that are stable or nearly so from a larger supercell of 128 atoms at four k-points", "program": "VASP 6.6.1 for the supercells and the alignment of the band edges, and our DFT code for the host's permittivities, gap in HSE06 and competing phases, with our own scripts for the search, the relaxations and the size correction", "known_error": "As it's run here, against 16 measured levels of s and p elements on a site (12 in Si or Ge), this method was 0.09 eV off on average, or 7% of the gap (34% at worst), where guessing mid-gap is 31% off. That passed our mark. It gave no value for 2 more. The tests of the method as it's run here weren't blind: the calculation, and our rules for which values count, were refined after results on those cases had been seen, though nothing was fitted to them. Formation energies were checked only for 8 interstitial 3d metals in Si, and were 0.43 eV (16%) from measured ones on average, and mostly too low.", "formation_energies": "They are VASP's, all lowered by 0.01 eV, which is our DFT code's difference from it on single points at a charge of 0, each with its own elements. That is because VASP's PAW files here are lighter."}, "values": {"host_band_gap_in_HSE06_eV": 0.88, "stable_charges": [0], "transition_levels": [], "formation_energy_with_fermi_level_at_valence_band_top_eV": {"+2": 2.94, "0": 2.36, "-1": 3.48, "-2": 4.88}, "formation_energy_with_fermi_level_in_mid_gap_eV": 2.36, "growth_for_these_energies": {"favours_the_defect": "most", "chemical_potentials_from_elements_at_0_K_eV": {"Y": -2.82, "Ga": -0.42}, "in_equilibrium_with": ["solid YSb from the Materials Project"]}}, "bader_charges": {"method": "Bader's partition of r²SCAN+rVV10's density in our DFT code, on VASP's structures and spins, in units of e. They are usually much smaller than formal charges.", "by_the_cell's_charge": {"0": {"guest": 1.67, "atom_that_it_replaces": 0.37, "nearest_neighbours": [{"element": "Ga", "count": 3, "mean_charge": 0.19, "in_the_perfect_crystal": 0.37}, {"element": "Sb", "count": 6, "mean_charge": -0.54, "in_the_perfect_crystal": -0.37}]}}}, "second_code": {"method": "Our DFT code repeated the stable states in r²SCAN+rVV10 as single points on VASP's structures and spins, with its own PAW files and its own energies of the elements. It then searched each for a lower electronic state, with the spin free and the atoms held. The structures, the band edges, any change in a larger supercell and any hydrogen-like estimate are taken from the first calculation, so those aren't checked.", "formation_energy_from_the_elements_in_mid_gap": {"VASP_eV": -0.03, "dft_eV": -0.04}, "search_by_charge": {"0": "It found no state more than 0.05 eV lower."}}}, "HSE06": {"method": {"name": "HSE06 supercell at one k-point, with the atoms relaxed from where r²SCAN+rVV10 left them after a search in PBEsol, and corrected for its size, with r²SCAN+rVV10's changes of energy in a larger supercell of 128 atoms at four k-points", "program": "Our DFT code, after the semilocal runs in VASP 6.6.1, with our own scripts for the search, the relaxations and the size correction", "known_error": "As it's run here, against 18 measured levels of s and p elements on a site (13 in Si or Ge), this method was 0.08 eV off on average, or 9% of the gap (36% at worst), and mostly too high, where guessing mid-gap is 32% off. That passed our mark. The tests of the method as it's run here weren't blind: the calculation, and our rules for which values count, were refined after results on those cases had been seen, though nothing was fitted to them."}, "values": {"host_band_gap_eV": 0.88, "stable_charges": [0], "transition_levels": []}}, "DD-RSH-CAM": {"method": {"name": "DD-RSH-CAM supercell at one k-point, with the atoms relaxed from where r²SCAN+rVV10 left them after a search in PBEsol, and corrected for its size, with r²SCAN+rVV10's changes of energy in a larger supercell of 128 atoms at four k-points", "program": "Our DFT code, after the semilocal runs in VASP 6.6.1, with our own scripts for the search, the relaxations and the size correction", "known_error": "As it's run here, against 16 measured levels of s and p elements on a site (13 in Si or Ge), this method was 0.10 eV off on average, or 10% of the gap (42% at worst), and mostly too high, where guessing mid-gap is 31% off. That passed our mark. It gave no value for 2 more. The tests of the method as it's run here weren't blind: the calculation, and our rules for which values count, were refined after results on those cases had been seen, though nothing was fitted to them."}, "values": {"host_band_gap_eV": 1.01, "stable_charges": [0], "transition_levels": []}}}, "agreement": "The functionals r²SCAN+rVV10, HSE06 and DD-RSH-CAM agree that this defect stays neutral, with no donor or acceptor level. These results aren't independent: the hybrids start from r²SCAN+rVV10's structures and spins, or from each other's, and try no other charge, and r²SCAN+rVV10 takes HSE06's band edges.", "formation_energy_from_the_elements_in_mid_gap": {"about": "The guest comes from its element at 0 K, and any atom that it replaces returns to its own, so no compound limits their chemical potentials. The Fermi level is in the middle of HSE06's gap, and each method has its own lowest charge there. The elements have r²SCAN's structures and magnetic orders in each method, but for weak moments and moves worth under 0.05 eV, and any change that r²SCAN found in a larger supercell is added in each. Unless it's noted otherwise, the r²SCAN and rev-vdW-DF2 values are VASP's, shifted by our DFT code's difference from it on single points in r²SCAN. The HSE06 value comes from the same code and supercells as its levels, with no dispersion forces. The rev-vdW-DF2 value comes from single points in VASP on r²SCAN's structures and spins, at each charge within 0.5 eV of the lowest in r²SCAN. HSE06's and rev-vdW-DF2's formation energies haven't been checked against measurements. HSE06's value rests on elemental Y, and a hybrid is poorly suited to a metal with partly filled d bands.", "r²SCAN+rVV10": {"program": "VASP, shifted towards our DFT code", "charge": 0, "energy_eV": -0.04}, "HSE06": {"program": "our DFT code", "charge": 0, "energy_eV": 0.14, "by_charge_with_fermi_level_at_valence_band_top_eV": {"0": 0.14}}, "rev-vdW-DF2": {"program": "VASP, shifted towards our DFT code", "charge": 0, "energy_eV": -0.14}, "agreement": {"on_the_sign": "they disagree", "spread_eV": 0.28, "spread_as_percent_of_the_mean_size": 262}}, "explaining_quantities": {"about": "These are for the first supercell, and the charges that came out stable, except those whose energy is only an estimate. Each functional relaxes from the last one's structure, and stops once it's predicted to gain under 8 meV more (16 in r²SCAN, after its first step), so distances may be a few hundredths of an Å off its own minimum, or still the last one's. One k-point can split bonds that should be equal, by as much as 6% for a soft centre in a narrow gap, and so a splitting of that size doesn't show a real distortion. A guest's move off its site may be false too. Orbitals are Kohn–Sham ones at the supercell's one k-point, which misses the band edges, and count from that functional's own valence-band top with no correction for the cell's charge, so they aren't transition levels. The nearest atoms needn't all be bonded.", "host_band_edges_on_r²SCAN+rVV10's_structure_with_the_mean_potentials_aligned": {"r²SCAN+rVV10": {"valence_band_top_eV": 0.0, "conduction_band_bottom_eV": 0.5}, "HSE06": {"valence_band_top_eV": -0.2, "conduction_band_bottom_eV": 0.67}}, "host_static_permittivity_in_r²SCAN_principal_values": [16.3, 16.3, 16.3], "r²SCAN+rVV10": {"moments_and_shares": "within VASP's atomic spheres", "nearest_atoms_of_the_replaced_atom_Å": {"Sb": [2.64, 2.64, 2.64, 2.64]}, "by_charge": {"0": {"nearest_atoms_Å": {"Sb": [2.93, 2.94, 2.96, 3.23, 3.27, 3.27], "Ga": [2.98, 2.98, 3.01]}, "guest_off_its_site_Å": 2.27, "largest_move_of_a_host_atom_Å": 0.55, "the_cell's_moment_μB": 0, "highest_filled_orbital": {"eV": -0.09, "percent_on_the_guest": 4}, "lowest_empty_orbital": {"eV": 1.0, "percent_on_the_guest": 35}}}}, "HSE06": {"moments_and_shares": "Hirshfeld's and Voronoi's, in our DFT code", "nearest_atoms_of_the_replaced_atom_Å": {"Sb": [2.64, 2.64, 2.64, 2.64]}, "by_charge": {"0": {"nearest_atoms_Å": {"Sb": [2.92, 2.93, 2.94, 3.23, 3.27, 3.27], "Ga": [2.99, 2.99, 3.03]}, "guest_off_its_site_Å": 2.26, "largest_move_of_a_host_atom_Å": 0.57, "the_cell's_moment_μB": 0, "highest_filled_orbital": {"eV": -0.14, "percent_on_the_guest": 2}, "lowest_empty_orbital": {"eV": 1.39, "percent_on_the_guest": 20}}}}, "DD-RSH-CAM": {"moments_and_shares": "Hirshfeld's and Voronoi's, in our DFT code", "nearest_atoms_of_the_replaced_atom_Å": {"Sb": [2.64, 2.64, 2.64, 2.64]}, "by_charge": {"0": {"nearest_atoms_Å": {"Sb": [2.93, 2.93, 2.95, 3.21, 3.25, 3.25], "Ga": [2.99, 2.99, 3.03]}, "guest_off_its_site_Å": 2.27, "largest_move_of_a_host_atom_Å": 0.64, "the_cell's_moment_μB": 0, "highest_filled_orbital": {"eV": -0.11, "percent_on_the_guest": 2}, "lowest_empty_orbital": {"eV": 1.31, "percent_on_the_guest": 21}}}}}, "structure": {"host": {"relaxed_in": "r²SCAN+rVV10", "relaxed_by": "our DFT code", "cell": {"a": 6.105}, "sites": [["Ga", "4a", 0, 0, 0], ["Sb", "4c", 0.25, 0.25, 0.25]], "starting_structure": "a calculated one from the Materials Project"}, "defect_in_r²SCAN+rVV10": {"supercell_vectors_Å": [[9.157, 0.0, -9.157], [0.0, 9.157, -9.157], [9.157, 9.157, 0.0]], "the_16_nearest_atoms_from_the_guest_by_charge_Å": {"0": [["Sb", 2.92, -0.14, -0.22], ["Sb", -0.23, -0.15, 2.92], ["Sb", -0.09, 2.96, -0.09], ["Ga", 1.5, -1.78, -1.86], ["Ga", -1.86, -1.78, 1.49], ["Ga", -1.79, 1.63, -1.79], ["Sb", -0.22, -3.22, -0.22], ["Sb", -3.26, -0.14, -0.22], ["Sb", -0.21, -0.14, -3.27], ["Sb", 2.48, 2.61, 2.48], ["Ga", 4.39, -1.72, 1.28], ["Ga", 1.28, -1.73, 4.39], ["Ga", 4.39, 1.35, -1.79], ["Ga", -1.79, 1.35, 4.39], ["Ga", 1.3, 4.44, -1.75], ["Ga", -1.75, 4.44, 1.3]]}}}, "notes": {"on all the methods": ["Charges from +2 to −4 were calculated, in a supercell of 54 atoms whose images lie 12.9 Å apart. There, at one mean-value k-point, away from Γ, VASP relaxed 46 defect structures with PBEsol, and then, with r²SCAN+rVV10, the best at each charge that the defect held. A relaxation stops, often at its first step in the second functional, once it is predicted to gain under 4 meV more in the first or 8 meV in the second (16 after its first step), and that gain is counted. One that runs out of steps may have up to 50 meV left. The size correction (after Kumagai and Oba) uses a static permittivity of 16.3. Across a direct gap of only 0.53 eV that permittivity may be too large, and so the correction too small. Of the structures in PBEsol, 16 began from random distortions, at charges of 0 and −1, and three of these came to no usable end. Where PBEsol left other forms near the best there, the lowest few were relaxed in r²SCAN+rVV10 too. Last, two in PBEsol began from the best structure of a nearby charge. That stage found no clearly lower state that is counted.", "At a charge of 0 it has moved so far that it is really an interstitial beside a vacancy.", "An electron that might trap itself beside it wasn't sought.", "Only the nearest neighbours are listed, so longer bonds may be left out.", "Every value leaves out spin–orbit coupling, which in r²SCAN+rVV10 narrows the host's gap by 0.22 eV (42%).", "The host was relaxed with its symmetry kept. On a coarser k-mesh that both codes took, VASP's gap with the supercell's PAW files differs from our DFT code's in HSE06 by +0.007 eV (+0.8%), and in DD-RSH-CAM by +0.060 eV (+5.9%). The conduction-band bottom is set by our DFT code's gap, so depths below it from VASP's cells would change by as much against VASP's own.", "DD-RSH-CAM's share of exact exchange comes from the electronic permittivity in r²SCAN, and wasn't made self-consistent. Fitted to the screening in the random-phase approximation on r²SCAN's bands, its inverse range is 1.16 Å⁻¹.", "The search can still miss a lower structure. In 91 settled defects of a random sample, twelve further random starting structures at each charge that they held lowered the least energy at some Fermi level by over 0.1 eV in 11, in r²SCAN's first supercell. The median of those falls was 0.4 eV (17% of the gap), and the largest 1.9 eV. Counting unstable charges too, 27 of 424 states fell by over 0.1 eV. This record's values include no such further random structures.", "To scale any error here, 0.1 eV is 11% of this crystal's gap in HSE06. The tests and other runs of ours that the methods' notes cite mostly used earlier builds of the programs."], "on r²SCAN+rVV10": ["Aligned by the mean electrostatic potential, HSE06's valence-band top lies 0.20 eV below r²SCAN+rVV10's, and its conduction-band bottom 0.18 eV above r²SCAN+rVV10's, whose gap is 0.50 eV with the supercell's settings. Unless it is said below, a deep level stays put while those edges move, so its depth changes by that edge's shift.", "With r²SCAN+rVV10, VASP also relaxed the states that are stable or nearly so in a larger supercell, of 128 atoms whose images lie 17.3 Å apart, and corrected them likewise. That changed their energies by +0.23 eV at 0 and +0.19 eV at −1. In that cell they and the perfect crystal were last relaxed with four k-points in place of one, which by itself changed their energies by up to 0.06 eV. But at −1 the run with four can't be used, as it didn't finish, moved the far atoms too or brought one of the defect's levels into a band. So the energy there is less sure, and takes that change from the nearest charge that has its own. The results include those changes, while the structures are the first cell's. Any other charge takes the change of the nearest one that was repeated. Counting from the valence-band top, the first cell alone gave no level in the gap. A still larger cell might move the formation energy by up to as much again, either way.", "The defect is neutral at every Fermi level, with no level in the gap. No positive state was found to be stable in the gap (though the crossing (+2/0) lies only 0.29 eV inside the valence band). No negative state was found to be stable in the gap (though the crossing (0/−1) lies only 0.24 eV inside the conduction band).", "At a charge of 0, it has 6 Sb at 2.93 to 3.27 Å and 3 Ga at 2.98 to 3.01 Å, where Ga had 4 Sb at 2.64 Å (of which 1 Sb is now 4.37 Å away), and lies 2.3 Å off the site.", "At a charge of +2 it or the atoms near it can rearrange, but the best such structure that was found misses being stable by 0.58 eV where it comes nearest: it has 4 Sb at 2.96 to 3.15 Å, where Ga had 4 Sb at 2.64 Å, and lies 1.3 Å off the site, and 2 Sb atoms have moved 0.8 Å away from the defect's site.", "With the Fermi level at the valence-band top, the formation energy is 6.74 eV at a charge of −3 and 8.11 eV at −4. By these runs those charges are never stable, and in a larger cell the defect may not keep them.", "The chemical potentials rest on energies at 0 K in r²SCAN+rVV10, by our DFT code, of the elements, the host and any competing phases, each relaxed within its symmetry and searched for lower magnetic states in small cells. Those phases were picked from lists of known and predicted crystals by earlier calculations and learned potentials' estimates, so one may have been missed. Unmeasured cells that seem to be only the host with a little of the guest weren't counted.", "The formation energy depends only on the difference between the two chemical potentials, and other pairs may give the same."], "on HSE06": ["Our DFT code then relaxed the perfect cell and six of the defect's structures in HSE06, on the same lattice but without dispersion forces. The perfect cell's atoms hardly moved. The valence-band top is the perfect cell's highest level, moved by HSE06's step from its k-point to the true top, and the gap of 0.9 eV is HSE06's by our DFT code.", "At each structure's end our DFT code searched for a lower electronic state, with the net spin free. The atoms were held in that search, so it can miss a state that is lower only once they have moved. For the states that count it found none more than 0.03 eV lower.", "With r²SCAN+rVV10, VASP also relaxed the states that are stable or nearly so in a larger supercell, of 128 atoms whose images lie 17.3 Å apart, and corrected them likewise. That changed their energies by +0.23 eV at 0 and +0.19 eV at −1. In that cell they and the perfect crystal were last relaxed with four k-points in place of one, which by itself changed their energies by up to 0.06 eV. But at −1 the run with four can't be used, as it didn't finish, moved the far atoms too or brought one of the defect's levels into a band. So the energy there is less sure, and takes that change from the nearest charge that has its own. HSE06 wasn't run in that cell, and its energies at those charges are given the same changes. Any other charge takes the change of the nearest one that was repeated.", "The defect is neutral at every Fermi level, with no level found in the gap. No positive state was found to be stable in the gap (though the crossing (+2/0) lies only 0.19 eV inside the valence band). No negative state was found to be stable in the gap (though the crossing (0/−1) lies only 0.30 eV inside the conduction band).", "Counting from the valence-band top, the study from r²SCAN+rVV10's energies, in the same gap, has no level in the gap.", "At a charge of 0, it has 6 Sb at 2.92 to 3.27 Å and 3 Ga at 2.99 to 3.03 Å, where Ga had 4 Sb at 2.64 Å (of which 1 Sb is now 4.33 Å away), and lies 2.3 Å off the site.", "At a charge of +2 it can rearrange, but the best such structure that was found misses being stable by 0.38 eV where it comes nearest: it has 4 Sb at 2.97 to 3.11 Å, where Ga had 4 Sb at 2.64 Å, and lies 1.2 Å off the site, and 2 Sb atoms have moved 0.8 Å away from the defect's site.", "The defect's own relaxation in HSE06 gained 0.02 eV at +2, 0.01 eV at 0, 0.00 eV at −1, 0.02 eV at −2, 0.02 eV at −3 and 0.01 eV at −4."], "on DD-RSH-CAM": ["Our DFT code then relaxed the perfect cell and six of the defect's structures in DD-RSH-CAM, on the same lattice but without dispersion forces. The perfect cell's atoms hardly moved. The valence-band top is the perfect cell's highest level, moved by DD-RSH-CAM's step from its k-point to the true top, and the gap of 1.0 eV is DD-RSH-CAM's by our DFT code. DD-RSH-CAM's share of exact exchange falls from 100% at short range to 7% at long range, which is the inverse of the crystal's electronic permittivity, and is half way between at 0.4 Å.", "At each structure's end our DFT code searched for a lower electronic state, with the net spin free. The atoms were held in that search, so it can miss a state that is lower only once they have moved. For the states that count it found none more than 0.03 eV lower.", "With r²SCAN+rVV10, VASP also relaxed the states that are stable or nearly so in a larger supercell, of 128 atoms whose images lie 17.3 Å apart, and corrected them likewise. That changed their energies by +0.23 eV at 0 and +0.19 eV at −1. In that cell they and the perfect crystal were last relaxed with four k-points in place of one, which by itself changed their energies by up to 0.06 eV. But at −1 the run with four can't be used, as it didn't finish, moved the far atoms too or brought one of the defect's levels into a band. So the energy there is less sure, and takes that change from the nearest charge that has its own. DD-RSH-CAM wasn't run in that cell, and its energies at those charges are given the same changes. Any other charge takes the change of the nearest one that was repeated.", "The defect is neutral at every Fermi level, with no level found in the gap. No positive state was found to be stable in the gap (though the crossing (+2/0) lies only 0.15 eV inside the valence band). No negative state was found to be stable in the gap (though the crossing (0/−1) lies only 0.09 eV inside the conduction band).", "Counting from the valence-band top, the study from r²SCAN+rVV10's energies, in HSE06's gap of 0.9 eV, has no level in the gap.", "At a charge of 0, it has 6 Sb at 2.93 to 3.25 Å and 3 Ga at 2.99 to 3.03 Å, where Ga had 4 Sb at 2.64 Å (of which 1 Sb is now 4.27 Å away), and lies 2.3 Å off the site.", "At a charge of +2 it can rearrange, but the best such structure that was found misses being stable by 0.30 eV where it comes nearest: it has 6 Sb at 2.97 to 3.61 Å, where Ga had 4 Sb at 2.64 Å, and lies 1.3 Å off the site, and 2 Sb atoms have moved 0.8 Å away from the defect's site.", "The defect's own relaxation in DD-RSH-CAM gained 0.04 eV at +2, 0.02 eV at 0, 0.02 eV at −1, 0.04 eV at −2, 0.05 eV at −3 and 0.03 eV at −4."]}, "run_times": ["HSE06 single point, with a search for lower states, in our DFT code (54 atoms): 175 s on 8 vCPUs (AMD EPYC).", "HSE06 relaxation, with a search for lower states, in our DFT code, 7 runs (54 atoms): 77 to 1,163 s each on 8 vCPUs (AMD EPYC, Intel Xeon).", "HSE06 band edges of the host in our DFT code (2 atoms): 7 s on 16 vCPUs (AMD EPYC).", "DD-RSH-CAM single point, with a search for lower states, in our DFT code (54 atoms): 216 s on 8 vCPUs (AMD EPYC).", "DD-RSH-CAM relaxation, with a search for lower states, in our DFT code, 7 runs (54 atoms): 134 to 793 s each on 8 vCPUs (AMD EPYC, Intel Xeon).", "DD-RSH-CAM band edges of the host in our DFT code (2 atoms): 6 s on 16 vCPUs (AMD EPYC).", "HSE06 single point of a reference in our DFT code, 2 runs (2 to 4 atoms): 20 to 23 s each on 8 vCPUs (AMD EPYC).", "r²SCAN+rVV10 single point, with a search for lower states, in our DFT code, 2 runs (54 atoms): 44 to 60 s each on 8 vCPUs (AMD EPYC, Intel Xeon).", "r²SCAN+rVV10 single point of a reference in our DFT code, 2 runs (2 to 4 atoms): 6 to 9 s each on 8 vCPUs (AMD EPYC)."]}